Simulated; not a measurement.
{"material": "amorphous Tb₀.₆In₀.₄O₁.₅ on monolayer WSe₂", "family": "amorphous insulators on monolayer channels", "design": {"channel": "WSe2", "host": "Tb", "guest": "In", "share": 0.4, "nitrogen": 0}, "what": "one periodic stack of amorphous Tb₀.₆In₀.₄O₁.₅ and monolayer WSe₂, with two interfaces", "formula": "In20Tb30W12H8O79Se24", "method": "A stack is periodic, with one perfect trigonal prismatic sheet of 12 formula units between the two faces of a film of the insulator. The film was melted and quenched alone by the learned potential PET-MAD, with every mass set to 25 u, and four hydrogens on each face, which extra anions balance (two H₂O in an oxide). Restraints kept it within 21 Å, the anions apart, and each hydrogen on an anion near its face. That potential, with D3's dispersion, laid the sheet on the film and set the stack's height. Then r²SCAN+rVV10 relaxed its atoms for up to about eight steps at Γ, and r²SCAN at one other k-point lined up the sheet and the film's middle by the potentials at their atoms. The insulator's edges are medians over 6 cells of the glass alone, which PET-MAD quenched and r²SCAN relaxed. They are from PBE0 with 1/ε∞ of exact exchange, in one snapshot of PET-MAD's zero-point and 300 K vibrations. The sheet is cut from the 2H crystal, as r²SCAN+rVV10 relaxes that. Its edges are the free sheet's in HSE06, each moved as spin–orbit coupling moves r²SCAN's. The code is our DFT code, but for the crystal, the spin–orbit shifts and the glass's ε∞, which are VASP's.", "check_against_measurements": {"summary": "This method failed its check, against 20 barriers for holes by photoemission on MoS₂ and WS₂ of one or more layers. A change of insulator was 1.31 eV off (root mean square), where 0.5 was allowed and predicting no change gives 1.28. The values were 1.0 eV off, and the worst, one each of TiO₂ and ZnO, 2.5 eV. Three changes of channel on silica were 0.95 eV off, against 0.57. Six conduction edges by internal photoemission were from 0.4 eV too low to 1.4 eV too high. These figures are from before hydrogen was tethered to the anions in the melt. The channel's gap, which the barrier for electrons subtracts, is unchecked, as are the density, the permittivity and the bonds.", "properties": {}}, "known_limit": "Where our DFT code holds a lanthanide's 4f shell in the core, it uses pslibrary's PAW files with an added f projector. That projector was set by agreement with VASP, so a repeat in VASP isn't wholly independent.", "caveats": ["The barriers rest on the dipoles of the film's faces, which the potential and the assumed amount of hydrogen set, and the standard errors leave that out. The potential feels no long-range field, and nothing keeps a film unpolarised. So a stack's barriers are for the film's middle, between faces whose own can differ by 2 eV. An insulator that is grown on a sheet may meet it quite differently, and its screening of the sheet's gap isn't included.", "A stack has a gap if r²SCAN gives it over 0.3 eV at its one k-point. The others are averaged in, and the mean is unsound if they are the majority.", "The learned potential treated Tb as Y. DFT has Tb with its 4f shell in the core, so the edges leave out any 4f levels.", "By our own rule, a cell is partly crystallised if its cations' strongest Bragg peak is over half a perfect crystal's. Glassy ones have 0.15 to 0.4 of it, and some lie between.", "The hybrid's gaps of these glasses can miss those of real films by about 2 eV either way. Silica's is 9.9 eV against a measured 8.9 (Afanas'ev and Stesmans, 2000).", "The quick quench leaves defects in some films, such as molecules of water, or silicon with under four anions."], "this_stack": {"electron_barrier_ev": 1.33, "hole_barrier_ev": 1.162, "r2scan_gap_at_one_k_point_ev": 1.818}, "mean_of_all_stacks": {"electron_barrier_ev": 1.053, "hole_barrier_ev": 1.439, "percent_with_a_gap": 93.75}, "partly_crystallised": false, "strongest_bragg_peak_of_the_cations": 0.209, "closest_pair_across_without_hydrogen": {"atoms": "Se–O", "angstrom": 2.88}, "hydrogens_on_no_anion": 0, "oxygens_with_two_or_more_hydrogens": 0, "quench_ps": 14.7, "structure_from_learned_potential": {"lattice_angstrom": [[11.424, 0.0, 0.0], [-5.712, 9.894, 0.0], [0.0, 0.0, 25.134]], "sites_fractional": [["W", 0.1382, 0.6517, 0.0676], ["Se", 0.8057, 0.3192, 0.0028], ["Se", 0.8071, 0.3186, 0.1356], ["W", 0.307, 0.987, 0.0686], ["Se", 0.9702, 0.6516, 0.0024], ["Se", 0.9749, 0.653, 0.1353], ["W", 0.1397, 0.1538, 0.0689], ["Se", 0.8058, 0.8191, 0.0032], ["Se", 0.8067, 0.8191, 0.1347], ["W", 0.3043, 0.4832, 0.0667], ["Se", 0.9724, 0.1521, 0.0023], ["Se", 0.974, 0.1544, 0.1345], ["W", 0.4724, 0.8191, 0.0675], ["Se", 0.1382, 0.4851, 0.0008], ["Se", 0.1412, 0.4867, 0.1333], ["W", 0.4718, 0.317, 0.0699], ["Se", 0.1378, 0.9857, 0.0037], ["Se", 0.14, 0.9862, 0.1349], ["W", 0.6395, 0.6517, 0.0687], ["Se", 0.3069, 0.3165, 0.0019], ["Se", 0.3053, 0.3199, 0.1352], ["W", 0.8065, 0.9862, 0.0689], ["Se", 0.4745, 0.6518, 0.0013], ["Se", 0.4679, 0.6494, 0.1323], ["W", 0.6396, 0.1524, 0.0693], ["Se", 0.3058, 0.8193, 0.002], ["Se", 0.305, 0.8184, 0.1331], ["W", 0.807, 0.4855, 0.0699], ["Se", 0.4741, 0.1528, 0.0029], ["Se", 0.4724, 0.1509, 0.136], ["W", 0.972, 0.8182, 0.069], ["Se", 0.6388, 0.4829, 0.0045], ["Se", 0.6392, 0.4857, 0.1359], ["W", 0.9733, 0.3197, 0.0682], ["Se", 0.641, 0.9869, 0.0022], ["Se", 0.6377, 0.9837, 0.1343], ["Tb", 0.5473, 0.4929, 0.4368], ["In", 0.3767, 0.6237, 0.6646], ["O", 0.6686, 0.7411, 0.5085], ["O", 0.6146, 0.6341, 0.3701], ["O", 0.6887, 0.1942, 0.3956], ["O", 0.1482, 0.1326, 0.3794], ["Tb", 0.6116, 0.5819, 0.718], ["O", 0.1784, 0.0411, 0.8056], ["In", 0.5159, 0.837, 0.7942], ["Tb", 0.6163, 0.2601, 0.3156], ["Tb", 0.6768, 0.1903, 0.7467], ["O", 0.0636, 0.4413, 0.413], ["O", 0.3228, 0.3709, 0.4222], ["Tb", 0.4386, 0.2784, 0.6578], ["O", 0.72, 0.7285, 0.6514], ["O", 0.1308, 0.3053, 0.509], ["O", 0.9414, 0.9835, 0.8804], ["Tb", 0.7505, 0.9164, 0.6977], ["O", 0.4337, 0.664, 0.5837], ["O", 0.2887, 0.0924, 0.4754], ["O", 0.3564, 0.8592, 0.7746], ["O", 0.9644, 0.8443, 0.4588], ["O", 0.4475, 0.483, 0.658], ["O", 0.7928, 0.3106, 0.596], ["O", 0.4261, 0.3037, 0.8724], ["O", 0.1678, 0.8763, 0.6064], ["O", 0.0277, 0.2487, 0.6131], ["O", 0.6053, 0.751, 0.2418], ["O", 0.5795, 0.9632, 0.4472], ["Tb", 0.9426, 0.7897, 0.6301], ["Tb", 0.3433, 0.2916, 0.341], ["O", 0.2668, 0.6851, 0.3393], ["O", 0.2953, 0.1946, 0.5779], ["O", 0.6984, 0.0711, 0.6793], ["Tb", 0.6087, 0.5764, 0.2842], ["Tb", 0.5049, 0.8019, 0.5113], ["Tb", 0.1946, 0.6586, 0.4268], ["In", 0.6412, 0.1054, 0.6067], ["O", 0.0667, 0.5348, 0.6196], ["Tb", 0.2139, 0.3865, 0.7852], ["Tb", 0.1015, 0.629, 0.7059], ["Tb", 0.5203, 0.5574, 0.8546], ["O", 0.8439, 0.4027, 0.3209], ["Tb", 0.9911, 0.0283, 0.3167], ["O", 0.6303, 0.3967, 0.7154], ["O", 0.845, 0.0291, 0.2503], ["In", 0.8512, 0.9234, 0.5051], ["O", 0.0661, 0.6023, 0.7889], ["O", 0.8182, 0.9051, 0.3667], ["O", 0.4625, 0.1439, 0.7374], ["O", 0.6104, 0.7753, 0.8472], ["O", 0.2301, 0.1287, 0.6816], ["O", 0.3547, 0.8655, 0.5324], ["In", 0.8155, 0.7933, 0.8442], ["Tb", 0.8483, 0.5356, 0.7877], ["O", 0.5054, 0.4283, 0.519], ["O", 0.3912, 0.5294, 0.3083], ["In", 0.7354, 0.0271, 0.3847], ["O", 0.6944, 0.3261, 0.8145], ["O", 0.6865, 0.598, 0.7988], ["O", 0.4083, 0.0934, 0.336], ["Tb", 0.9023, 0.0986, 0.8211], ["O", 0.8475, 0.3374, 0.4941], ["O", 0.1103, 0.2524, 0.8511], ["O", 0.3029, 0.7608, 0.6624], ["In", 0.4631, 0.6942, 0.3665], ["O", 0.6864, 0.9953, 0.5544], ["In", 0.7897, 0.4437, 0.6531], ["O", 0.0388, 0.872, 0.3427], ["Tb", 0.8611, 0.4127, 0.4099], ["In", 0.7229, 0.1296, 0.4903], ["Tb", 0.9992, 0.6272, 0.3043], ["O", 0.164, 0.8125, 0.2623], ["O", 0.0252, 0.2044, 0.7474], ["O", 0.5269, 0.3176, 0.3937], ["Tb", 0.6842, 0.3822, 0.532], ["Tb", 0.0798, 0.2662, 0.4227], ["O", 0.5592, 0.8966, 0.3389], ["Tb", 0.1601, 0.8257, 0.8144], ["Tb", 0.3244, 0.9559, 0.6936], ["O", 0.7045, 0.6398, 0.9074], ["O", 0.1522, 0.2356, 0.2782], ["O", 0.3276, 0.5673, 0.839], ["O", 0.1226, 0.8467, 0.7256], ["O", 0.1967, 0.4886, 0.7106], ["O", 0.619, 0.4138, 0.6091], ["O", 0.9287, 0.1815, 0.3494], ["O", 0.409, 0.8396, 0.2476], ["Tb", 0.5929, 0.5971, 0.5822], ["O", 0.8956, 0.622, 0.6943], ["O", 0.5401, 0.7406, 0.724], ["O", 0.3928, 0.668, 0.4431], ["O", 0.2414, 0.9509, 0.8909], ["O", 0.0733, 0.4971, 0.2587], ["In", 0.2998, 0.2815, 0.5029], ["In", 0.3314, 0.0319, 0.5534], ["O", 0.6937, 0.1548, 0.2651], ["Tb", 0.0141, 0.3879, 0.5523], ["In", 0.1483, 0.9628, 0.4134], ["O", 0.4589, 0.0945, 0.6252], ["O", 0.8651, 0.9194, 0.7716], ["O", 0.992, 0.6372, 0.3942], ["In", 0.0737, 0.0152, 0.7369], ["O", 0.5149, 0.3626, 0.2818], ["O", 0.8736, 0.0866, 0.4589], ["O", 0.9547, 0.973, 0.6689], ["In", 0.6191, 0.9477, 0.2584], ["Tb", 0.1638, 0.1053, 0.8818], ["O", 0.2818, 0.887, 0.4069], ["O", 0.9465, 0.7197, 0.8377], ["O", 0.8154, 0.6394, 0.3002], ["In", 0.9416, 0.6729, 0.497], ["Tb", 0.2889, 0.6132, 0.2612], ["O", 0.6952, 0.036, 0.7896], ["In", 0.3343, 0.8926, 0.3186], ["In", 0.2099, 0.7215, 0.5828], ["In", 0.0084, 0.3156, 0.6844], ["O", 0.0899, 0.6185, 0.5103], ["Tb", 0.8439, 0.7332, 0.3816], ["In", 0.1016, 0.1152, 0.6131], ["O", 0.7614, 0.5263, 0.4562], ["O", 0.4195, 0.4209, 0.7786], ["O", 0.8752, 0.3711, 0.7156], ["In", 0.5032, 0.2964, 0.7925], ["Tb", 0.4701, 0.0926, 0.427], ["O", 0.9783, 0.9481, 0.5651], ["O", 0.8381, 0.6221, 0.5683], ["O", 0.5549, 0.1653, 0.5138], ["Tb", 0.9194, 0.2839, 0.2789], ["H", 0.2159, 0.8223, 0.2306], ["H", 0.854, 0.9913, 0.2173], ["H", 0.1795, 0.2508, 0.2414], ["H", 0.6124, 0.7473, 0.2037], ["H", 0.2731, 0.5919, 0.8598], ["H", 0.7598, 0.5983, 0.9093], ["H", 0.473, 0.2794, 0.8982], ["H", 0.264, 0.9199, 0.9227]]}, "structure_after_r2scan": {"lattice_angstrom": [[11.424, 0.0, 0.0], [-5.712, 9.894, 0.0], [0.0, 0.0, 25.134]], "sites_fractional": [["W", 0.1459, 0.6374, 0.0664], ["Se", 0.8134, 0.3053, 0.0011], ["Se", 0.8149, 0.3048, 0.1347], ["W", 0.3145, 0.9718, 0.0676], ["Se", 0.9784, 0.6372, 0.0004], ["Se", 0.9819, 0.6384, 0.1343], ["W", 0.1475, 0.1386, 0.0676], ["Se", 0.8131, 0.8042, 0.0007], ["Se", 0.8152, 0.8048, 0.1333], ["W", 0.3137, 0.4712, 0.0662], ["Se", 0.9806, 0.1388, 0.0005], ["Se", 0.9823, 0.14, 0.1326], ["W", 0.4801, 0.8034, 0.0667], ["Se", 0.1466, 0.4711, 0.9997], ["Se", 0.1491, 0.4727, 0.133], ["W", 0.4802, 0.3028, 0.0688], ["Se", 0.1458, 0.9709, 0.0019], ["Se", 0.1471, 0.9713, 0.1341], ["W", 0.6468, 0.6378, 0.0675], ["Se", 0.3149, 0.3035, 0.001], ["Se", 0.3134, 0.3057, 0.1341], ["W", 0.8148, 0.9716, 0.067], ["Se", 0.482, 0.6376, 0.9999], ["Se", 0.4779, 0.6362, 0.1333], ["W", 0.6471, 0.1389, 0.0679], ["Se", 0.314, 0.8047, 0.0005], ["Se", 0.3129, 0.8024, 0.1328], ["W", 0.8145, 0.4714, 0.0684], ["Se", 0.481, 0.1384, 0.0012], ["Se", 0.4802, 0.1365, 0.1353], ["W", 0.9798, 0.8037, 0.0674], ["Se", 0.6463, 0.4692, 0.0028], ["Se", 0.6472, 0.4716, 0.1351], ["W", 0.981, 0.306, 0.067], ["Se", 0.6479, 0.9723, 0.0007], ["Se", 0.6462, 0.9707, 0.1329], ["Tb", 0.5374, 0.4979, 0.438], ["In", 0.3743, 0.616, 0.6656], ["O", 0.6655, 0.7434, 0.5072], ["O", 0.5974, 0.6337, 0.3682], ["O", 0.6883, 0.2001, 0.3959], ["O", 0.1331, 0.1249, 0.383], ["Tb", 0.6299, 0.5837, 0.7151], ["O", 0.177, 0.0396, 0.8071], ["In", 0.5071, 0.8264, 0.7923], ["Tb", 0.6182, 0.2787, 0.3179], ["Tb", 0.6766, 0.1951, 0.746], ["O", 0.0634, 0.4506, 0.4129], ["O", 0.3166, 0.3665, 0.4228], ["Tb", 0.4391, 0.2781, 0.6621], ["O", 0.7236, 0.7387, 0.6498], ["O", 0.1322, 0.3138, 0.5107], ["O", 0.9361, 0.9776, 0.8837], ["Tb", 0.7521, 0.922, 0.702], ["O", 0.4299, 0.6617, 0.5838], ["O", 0.2847, 0.0938, 0.4773], ["O", 0.3442, 0.8436, 0.773], ["O", 0.9554, 0.8492, 0.4597], ["O", 0.4532, 0.485, 0.6591], ["O", 0.7928, 0.3129, 0.5962], ["O", 0.4201, 0.301, 0.8731], ["O", 0.175, 0.8874, 0.6116], ["O", 0.0281, 0.2557, 0.6122], ["O", 0.6361, 0.7875, 0.2362], ["O", 0.5774, 0.9691, 0.4485], ["Tb", 0.943, 0.7922, 0.6314], ["Tb", 0.3387, 0.2678, 0.3465], ["O", 0.2548, 0.6989, 0.3381], ["O", 0.2966, 0.1951, 0.5818], ["O", 0.742, 0.1048, 0.6771], ["Tb", 0.5968, 0.5891, 0.2814], ["Tb", 0.4998, 0.8015, 0.5113], ["Tb", 0.1936, 0.6677, 0.4289], ["In", 0.6457, 0.1097, 0.608], ["O", 0.0388, 0.5446, 0.621], ["Tb", 0.2102, 0.359, 0.7743], ["Tb", 0.0967, 0.6159, 0.7095], ["Tb", 0.5043, 0.5512, 0.849], ["O", 0.8423, 0.4168, 0.3247], ["Tb", 0.9883, 0.0339, 0.3158], ["O", 0.6329, 0.3863, 0.7174], ["O", 0.8569, 0.0659, 0.2499], ["In", 0.8484, 0.9282, 0.5087], ["O", 0.0649, 0.5998, 0.7939], ["O", 0.8042, 0.9085, 0.362], ["O", 0.4583, 0.1344, 0.7397], ["O", 0.6014, 0.773, 0.8487], ["O", 0.2243, 0.1555, 0.6888], ["O", 0.3472, 0.8642, 0.5329], ["In", 0.8066, 0.7855, 0.8475], ["Tb", 0.8446, 0.5307, 0.7905], ["O", 0.5001, 0.4278, 0.5208], ["O", 0.3978, 0.5829, 0.2937], ["In", 0.7336, 0.0365, 0.3854], ["O", 0.692, 0.3185, 0.8178], ["O", 0.6829, 0.5961, 0.7997], ["O", 0.4022, 0.1057, 0.3378], ["Tb", 0.892, 0.0908, 0.8235], ["O", 0.845, 0.3387, 0.4954], ["O", 0.1081, 0.2442, 0.8472], ["O", 0.2957, 0.7493, 0.6628], ["In", 0.4561, 0.7065, 0.3626], ["O", 0.6843, 0.9941, 0.5556], ["In", 0.8009, 0.4542, 0.6521], ["O", 0.0288, 0.869, 0.3422], ["Tb", 0.8584, 0.4199, 0.4128], ["In", 0.7224, 0.1316, 0.4926], ["Tb", 0.9949, 0.6417, 0.309], ["O", 0.1678, 0.8016, 0.2598], ["O", 0.999, 0.187, 0.7477], ["O", 0.5285, 0.3198, 0.3988], ["Tb", 0.6786, 0.3855, 0.5332], ["Tb", 0.0787, 0.2716, 0.4244], ["O", 0.5516, 0.9134, 0.3388], ["Tb", 0.1556, 0.8219, 0.8168], ["Tb", 0.3204, 0.9451, 0.6949], ["O", 0.6808, 0.623, 0.9076], ["O", 0.1771, 0.2156, 0.2789], ["O", 0.3144, 0.5563, 0.823], ["O", 0.1175, 0.8445, 0.7273], ["O", 0.1824, 0.4714, 0.7062], ["O", 0.6235, 0.4221, 0.6123], ["O", 0.9308, 0.1907, 0.3503], ["O", 0.4203, 0.8752, 0.2442], ["Tb", 0.5937, 0.6022, 0.5825], ["O", 0.8786, 0.6255, 0.6999], ["O", 0.5407, 0.7372, 0.7233], ["O", 0.3921, 0.6722, 0.4406], ["O", 0.25, 0.9546, 0.8914], ["O", 0.0583, 0.5059, 0.2562], ["In", 0.2948, 0.2793, 0.5061], ["In", 0.3344, 0.0363, 0.5556], ["O", 0.6897, 0.1713, 0.2655], ["Tb", 0.0124, 0.3962, 0.5534], ["In", 0.1389, 0.9587, 0.4154], ["O", 0.4633, 0.0937, 0.6289], ["O", 0.8629, 0.9124, 0.7751], ["O", 0.9883, 0.6488, 0.4006], ["In", 0.0691, 0.0089, 0.7387], ["O", 0.5057, 0.3733, 0.2853], ["O", 0.8714, 0.0891, 0.46], ["O", 0.9544, 0.9745, 0.6705], ["In", 0.6252, 0.9654, 0.2588], ["Tb", 0.1608, 0.1029, 0.8829], ["O", 0.2814, 0.8957, 0.4073], ["O", 0.9412, 0.7156, 0.8423], ["O", 0.8025, 0.6398, 0.3033], ["In", 0.9356, 0.6757, 0.4956], ["Tb", 0.2724, 0.6484, 0.254], ["O", 0.6863, 0.0241, 0.7826], ["In", 0.3425, 0.9089, 0.319], ["In", 0.2015, 0.725, 0.5848], ["In", 0.9734, 0.2875, 0.6839], ["O", 0.0854, 0.6223, 0.512], ["Tb", 0.8283, 0.7378, 0.3826], ["In", 0.102, 0.1217, 0.6163], ["O", 0.7534, 0.5283, 0.4575], ["O", 0.4226, 0.4105, 0.7747], ["O", 0.8806, 0.3854, 0.7183], ["In", 0.5002, 0.2871, 0.7951], ["Tb", 0.4692, 0.0972, 0.4299], ["O", 0.9813, 0.9548, 0.5668], ["O", 0.8345, 0.6283, 0.5678], ["O", 0.5513, 0.1647, 0.5173], ["Tb", 0.9135, 0.2969, 0.2813], ["H", 0.1976, 0.8604, 0.2294], ["H", 0.8808, 0.0638, 0.2132], ["H", 0.2226, 0.2552, 0.246], ["H", 0.7059, 0.818, 0.2095], ["H", 0.2459, 0.5823, 0.8262], ["H", 0.7317, 0.5765, 0.9067], ["H", 0.4706, 0.2836, 0.8997], ["H", 0.2931, 0.9321, 0.9191]]}, "definitions": "The barrier for holes is the channel's valence edge less the insulator's, and that for electrons is the insulator's conduction edge less the channel's. By our own rule, the glass's valence edge passes over one filled level for every 20 anions, which in oxides usually puts it 0.2 to 0.7 eV under the highest, and with nitrogen can put it further. Its conduction edge passes over up to as many empty levels that are spread over fewer than ten atoms.", "run_times": ["r²SCAN and HSE06 on the channel in our DFT code, 2 runs (3 to 12 atoms): 24 to 45 s each on 16 vCPUs (AMD EPYC, Intel Xeon).", "melt, quench and vibrations of the glass with PET-MAD, 6 runs (100 atoms): 1,605 to 2,419 s each on 4 vCPUs (AMD EPYC).", "r²SCAN relaxation of the glass in our DFT code, 6 runs (100 atoms): 94 to 527 s each on 16 vCPUs (AMD EPYC).", "levels of the glass in our DFT code, once with HSE06 and twice with dielectric-dependent PBE0, 6 runs (100 atoms): 306 to 399 s each on 16 vCPUs (AMD EPYC, Intel Xeon).", "melt and quench of the film with PET-MAD, 16 runs (137 atoms): 2,059 to 2,475 s each on 4 vCPUs (AMD EPYC).", "relaxation of the sheet on the film with PET-MAD and D3, 16 runs (173 atoms): 570 to 3,611 s each on 4 vCPUs (AMD EPYC).", "r²SCAN+rVV10 relaxation of the stack in our DFT code, 16 runs (173 atoms): 100 to 329 s each on 16 vCPUs (AMD EPYC, Intel Xeon)."]}